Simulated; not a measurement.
{"formula": "RbLiNpSe3", "space_group": "Cmcm", "property": "orbital make-up of the electronic states", "method": {"name": "r²SCAN+rVV10, with Löwdin's projections of the states", "program": "our DFT code", "known_error": "In our tests on 61 crystals, our DFT code and VASP agreed within 0.05 eV on a centre and 1 point on a share nine times in ten, but another choice of orbitals often changes a share by 10 to 60% of itself, and typically moves a centre by 0.1 eV, or by 0.3 for an early metal's d and 0.7 for a metal's p."}, "notes": ["Our DFT code projects the states on free atoms' orbitals, made orthogonal by Löwdin's method, and our own script averages over energy, so counts and shares are approximate.", "A shell's centre is the mean energy of the middle 80% of its filled states, over all its element's atoms, and its marks are the means around their 10% and 90% points. Its count includes its share of the bonds, so a formally empty shell has one too.", "Energies are from the valence-band top, and states are counted down to −12 eV, or −17 for Rb 4p, Np 6d and Se 4p. A shell may have gaps between its marks, so its centre is a mean and needn't be a level. Weight in a distant band can pull a mark far out, and the centre too.", "In reality the 5f states of Np are much changed by spin–orbit coupling and by correlation, which are left out, so their figures are only a rough guide.", "The shares of the highest filled and the lowest empty state are means over any states that are degenerate with them. Those within 0.3 eV can differ, since a flatter band nearby can outweigh that state.", "The rest of the states lies in shells that aren't named, such as most elements' outer s, or in no orbital, as between the atoms. Most metals' empty p shells aren't projected on, so their neighbours' counts and shares take in part of that weight.", "The d shell of Np is wide enough to take in part of the neighbours' states, so its weight in the filled states can be too high.", "These states are calculated without spin–orbit coupling, which would split Rb 4p and Se 4p.", "The remaining notes are on the crystal's structure and ground state.", "A partly filled 5f shell has several states in r²SCAN, and a calculation can end in one that is up to 0.1 eV per atom above the lowest, with another gap and another ranking of the magnetic orders.", "The ground state's moments on neptunium are the spins alone, without the orbital moments that spin–orbit coupling brings. The real moments on neptunium, and their order, may be quite different, or they may vanish.", "r²SCAN puts the filled 5f levels of neptunium too high and the empty ones too low, so the real gap may be much wider than r²SCAN's.", "With spin–orbit coupling a gap in r²SCAN+rVV10 is usually too narrow, so it needn't be nearer the real one than the gap without.", "r²SCAN+rVV10 can choose the wrong magnetic order, or give one to a crystal that really has none."], "caution": "The crystal's structure or ground state is in some doubt; see the notes after the results.", "values": {"filled_shells": {"Rb 4p": {"electrons_per_atom": 6.0, "centre_eV": -10.39, "lower_mark_eV": -10.6, "upper_mark_eV": -10.3}, "Np 6d": {"electrons_per_atom": 2.3, "centre_eV": null, "lower_mark_eV": null, "upper_mark_eV": -1.4}, "Np 5f": {"electrons_per_atom": 3.9, "centre_eV": -0.81, "lower_mark_eV": -1.7, "upper_mark_eV": -0.3}, "Se 4p": {"electrons_per_atom": 4.7, "centre_eV": -1.71, "lower_mark_eV": -2.9, "upper_mark_eV": -0.7}}, "shares_within_0.3_eV_of_the_valence_band_top_percent": {"Np 5f": 59, "Se 4p": 38, "Np 6d": 1, "the rest": 2}, "shares_within_0.3_eV_of_the_conduction_band_bottom_percent": {"Np 5f": 88, "Se 4p": 7, "Np 6d": 3, "the rest": 2}, "shares_of_the_highest_filled_state_percent": {"Np 5f": 55, "Se 4p": 43, "the rest": 2}, "shares_of_the_lowest_empty_state_percent": {"Np 5f": 92, "Se 4p": 5, "the rest": 3}}, "structure": {"cell": {"a": 4.231, "b": 14.527, "c": 10.908}, "sites": [["Rb", "4c", 0, 0.2592, 0.25], ["Li", "4c", 0, 0.5392, 0.25], ["Np", "4a", 0, 0, 0], ["Se", "4c", 0, 0.9458, 0.25], ["Se", "8f", 0, 0.3754, 0.5502]], "relaxed_in": "r²SCAN+rVV10", "starting_structure": "a calculated one from the Open Quantum Materials Database"}, "ground_state": {"method": "r²SCAN+rVV10", "program": "our DFT code", "energy_above_hull_meV_per_atom": 0, "magnetic_order": "antiferromagnetic", "kind_of_order_is_decided_in_this_method": false}, "notes_on_the_results": {"notes": ["Part of Np 6d lies far down, among the s bands, which pull its lower mark down to −11.8 eV, and can pull its centre too, which comes out at −3.46 eV, so neither is given as a value.", "The highest energy at which Rb 4p holds most of the states is −10.21 eV, and the next band begins 6.70 eV above that.", "The remaining notes are on the crystal's structure and ground state.", "The magnetic order is undecided, since the lowest states are too close to rank with confidence.", "The ground state's band edges weren't searched for again with spin–orbit coupling, so its gap with that may be too wide."]}, "run_times": {"this_property": ["Our DFT code, r²SCAN+rVV10 single point with density of states (24 atoms, 63 k-points, 260-point k-mesh for the density of states, spin-polarised): 6.2 min on 16 vCPUs (Intel Xeon)."]}}